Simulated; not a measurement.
{"formula": "Ag2NiRhO4", "space_group": "P2/m", "property": "magnetic ordering temperature, exchange couplings and magnons", "method": {"name": "r²SCAN linear response, with a classical Monte Carlo", "program": "The DFT code and UppASD 6.0.2"}, "notes": ["The spins are turned slightly, with all the electrons free to relax, and the energy is mapped on E = −Σ J e·e over pairs of unit vectors, so a positive J favours parallel spins.", "The response leaves out the U with which the crystal was relaxed.", "The Curie–Weiss temperature is much rougher than an ordering temperature, and can have the wrong sign where couplings compete.", "A coupling's neighbours are the number of such pairs that an atom of its first site has, on average.", "The remaining notes are on the crystal's structure and ground state.", "r²SCAN+U can choose the wrong magnetic order, or give one to a crystal that really has none."], "caution": "Some of these results are doubtful; see the notes after them.", "structure": {"cell": {"a": 5.246, "b": 3.029, "c": 6.435, "beta": 106.02}, "sites": [["Ag", "1a", 0, 0, 0], ["Ag", "1e", 0.5, 0.5, 0], ["Ni", "1f", 0, 0.5, 0.5], ["Rh", "1g", 0.5, 0, 0.5], ["O", "2m", 0.1169, 0, 0.3392], ["O", "2n", 0.3977, 0.5, 0.6661]], "relaxed_in": "r²SCAN+U (U = 2.4 eV on Ni)", "starting_structure": "a guess, made by putting other elements into another crystal's structure, and relaxing or resizing it with learned potentials"}, "values": {"curie_temperature_K": 191, "mean_field_temperature_K": 245, "curie_weiss_temperature_K": -30, "model_keeps_the_order": true, "magnon_bandwidth_meV": 322, "spin_wave_stiffness_meV_Å2": 792, "exchange_stiffness_pJ_per_m": 3.2, "mean_spins_with_what_they_induce_μB": {"Ni": 1.42, "Rh": 0.42}, "chief_couplings": [{"pair": "Ni–Ni", "distance_Å": 3.03, "neighbours": 2, "spins": "parallel", "J_meV": 2.0}, {"pair": "Ni–Ni", "distance_Å": 5.25, "neighbours": 2, "spins": "parallel", "J_meV": -2.4}, {"pair": "Ni–Ni", "distance_Å": 6.06, "neighbours": 2, "spins": "parallel", "J_meV": 3.6}, {"pair": "Ni–Ni", "distance_Å": 6.06, "neighbours": 4, "spins": "parallel", "J_meV": 1.8}, {"pair": "Ni–Rh", "distance_Å": 3.03, "neighbours": 4, "spins": "opposed", "J_meV": -10.0}, {"pair": "Ni–Rh", "distance_Å": 5.25, "neighbours": 4, "spins": "opposed", "J_meV": -0.6}, {"pair": "Ni–Rh", "distance_Å": 7.72, "neighbours": 4, "spins": "opposed", "J_meV": -0.6}, {"pair": "Rh–Rh", "distance_Å": 3.03, "neighbours": 2, "spins": "parallel", "J_meV": 2.6}, {"pair": "Rh–Rh", "distance_Å": 5.25, "neighbours": 2, "spins": "parallel", "J_meV": 1.1}]}, "ground_state": {"method": "r²SCAN+U", "program": "dft", "energy_above_hull_meV_per_atom": 0, "magnetic_order": "ferrimagnetic"}, "notes_on_the_results": {"notes": ["An oxide or a halide without a gap is often a false metal, whose couplings can be far from the real crystal's.", "In this calculation it is a metal.", "All of one atom's couplings add up to: Ni +64.6, Rh +61.8 meV. In such a sum each counts as positive where it favours this order. The model fades them out between 12 and 24 Å, and each sum is of the faded ones, though the chief couplings are given whole. In the model, parallel spins lie 47 meV per spin above this order, with the structure held.", "In the model this order is stable against every small turn, so no spiral, canting or other order lies lower.", "Pairs with the small moments of Rh carry 78% of the couplings. Such moments change their size as they turn, which the model leaves out, so the temperatures are rough. In a ferrimagnet the Curie–Weiss temperature describes only the susceptibility far above the transition, and says little about the transition itself.", "The magnons are from linear spin-wave theory without anisotropy. Their stiffness is the geometric mean of three principal values that run from 450 to 1100 meV Å². The higher magnons would be broadened by the electrons' spin flips.", "The response is on a k-mesh of 896 points, with a smearing of 0.1 eV.", "A metal's distant couplings converge slowly. In our test on 142 metals of up to 16 atoms, by the force theorem, a k-mesh 1.5 times as fine, with the couplings faded out by 36 Å, changed the mean-field temperature by a median 1%. It changed those stiffnesses and magnon speeds that we would give as values by a median 3%, and one in ten by over 14%, and it reversed the order's stability against small turns in 9 of the metals.", "The remaining notes are on the crystal's structure and ground state.", "The crystal comes out as a metal with its U, which suits insulators: a U favours moments, and an order of charges or orbitals that would open a gap can be missed.", "The ground state leaves out spin–orbit coupling, which is strong on Rh, and can change or remove the moments, and with them the order and any gap."]}, "run_times": {"this_property": ["r²SCAN single point (8 atoms, 150 k-points, spin-polarised, light settings): 23 s on 4 vCPUs (AMD EPYC).", "r²SCAN single point with exchange couplings (8 atoms, 896 k-points, spin-polarised): 5.1 min on 8 vCPUs (Intel Xeon).", "UppASD, classical Heisenberg Monte Carlo temperature scan with the model's ground state and spin waves (2 spins and 1,182 couplings per cell, supercells of some thousands of spins): 5.6 min on 2 vCPUs (AMD EPYC).", "Together these used 53 vCPU-minutes."]}}